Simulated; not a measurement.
{"formula": "BaSn", "space_group": "Cmcm", "property": "Bader charges", "method": {"name": "r²SCAN, with Bader's analysis of the density", "program": "our DFT code", "known_error": "In our tests on over 100 crystals, our DFT code's and VASP's mean charges of an element differed by 0.01 e in the median, and by about 0.3 e at most, in perchlorates, where our DFT code's match a calculation with all the electrons."}, "notes": ["A Bader charge is not an oxidation state: in a salt it's usually smaller, and in an alloy it also counts how the atoms share the space.", "Our own script averages the atoms' charges, and gives any maximum of the density on a bond between two like atoms of a non-metal or metalloid to those atoms.", "Electrons between the atoms, as in an electride, count as an atom's unless the density has a maximum there.", "The values leave out spin–orbit coupling."], "values": {"mean_charges_e": {"Ba": 1.19, "Sn": -1.19}, "mean_basin_volumes_Å3": {"Ba": 32.9, "Sn": 47.0}}, "structure": {"cell": {"a": 5.374, "b": 12.63, "c": 4.708}, "sites": [["Ba", "4c", 0, 0.1344, 0.25], ["Sn", "4c", 0, 0.4274, 0.25]], "relaxed_in": "r²SCAN", "starting_structure": "a measured one from the Crystallography Open Database"}, "ground_state": {"method": "r²SCAN", "program": "our DFT code", "energy_above_hull_meV_per_atom": 0, "magnetic_order": "none"}, "run_times": {"this_property": ["Our DFT code, r²SCAN single point with Bader charges (4 atoms, 1,408 k-points): 13 s on 4 vCPUs (AMD EPYC)."]}}